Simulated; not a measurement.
{"material": "monolayer PbI₂ on Mo(100)", "family": "contacts to monolayer semiconductors", "design": {"channel": "PbI2", "contact": "Mo", "face": "(100)"}, "system": "monolayer PbI₂ on Mo(100)", "channel": "PbI₂", "contact": "Mo", "contact_structure": "bcc", "contact_face": "(100)", "method": "One unstrained sheet on a slab of the contact, relaxed in r²SCAN+rVV10 by our DFT code, with 0.1 eV of Gaussian smearing, from a structure that the learned potential PET-MAD had chosen and relaxed. The Fermi level and the electrostatic potential are from r²SCAN+rVV10 single points in our DFT code. The work of separation is from r²SCAN+rVV10 single points on the whole and its two parts, in our DFT code. The free sheet's HSE06 band edges, from our DFT code, with spin–orbit shifts from HSE06 runs with and without the coupling in our DFT code, are placed by the electrostatic potential at the sheet's innermost atoms. The values are the cells' weighted mean. The check against measurements used spin–orbit shifts from r²SCAN+rVV10 in VASP, and wasn't repeated with the shifts that are used here.", "check_against_measurements": {"summary": "Against published spectra of 18 monolayers on clean conductors (such as those of Bruix et al.), hole barriers were 0.20 eV off (root mean square, and 0.64 at worst), and the change from one channel to another 0.13 eV off, while three monolayer transistors' electron barriers (Xing et al. and Liu et al.) were 0.16 to 0.63 eV under the calculated ones. The change from one contact to another is much less sure: in those spectra it was 0.23 eV off, no better than predicting no change (0.20), and in devices, mostly of thicker flakes that were calculated as one sheet, it was 0.34 eV off against 0.42, a gain that rests on one laboratory's series, with only 5 of 14 large calculated changes measured at half their size or more. One more measured contact gave no result, as its relaxation didn't settle. A later comparison, with one spectrum each of MoSSe, WSSe, PtTe₂, phosphorene, arsenene and PbI₂ (such as that of Sakano et al.), was worse: their hole barriers were 0.38 eV off (0.73 for phosphorene), and a change of channel 0.41 eV, against 0.73 for predicting none. Beyond those, only the dichalcogenides of Mo and W, PtSe₂, InSe and GaSe were compared. The other properties, the metallic compounds and most of the other contacts weren't.", "properties": {"electron barrier": {"bar": "missed, with an error of 0.23 eV in a change of contact in spectra, against 0.20 for predicting no change, though it met the bar in devices and, over all the spectra, for a change of channel", "least_change_taken_as_resolved": "0.45 eV"}, "hole barrier": {"bar": "missed, with an error of 0.23 eV in a change of contact in spectra, against 0.20 for predicting no change, though it met the bar in devices and, over all the spectra, for a change of channel", "least_change_taken_as_resolved": "0.45 eV"}}, "failed": {"a barrier's change between two contacts, against spectra": "an error in a change of 0.23 eV, against a bar of 0.40 and 0.20 for predicting no change, though it beat that against devices"}}, "limits": "This is an ideal, clean and static contact to an undoped sheet, unlike a metal that is evaporated straight onto one. The free sheet's edges are moved rigidly, which leaves out the contact's screening of the gap and the mixing of their states. Barriers read from transistors can be far lower. Only pure Fe, Co and Ni have spin, and no charge density wave is looked for, though a contact's free top layer can relax into one. The sheet can shift one thin slab's work function by up to about 0.3 eV.", "caution": "Some of these results are doubtful; see the notes after them.", "definitions": "The electron barrier is the sheet's conduction edge less the Fermi level, and the hole barrier the Fermi level less its valence edge. The spacing is between the two facing planes of atoms. The work of separation parts the two without letting either relax.", "free_sheet": {"structure": "1T", "lattice_A": [4.556, 4.556], "ionisation_energy_eV": 6.732, "electron_affinity_eV": 4.278}, "values": {"electron_barrier_eV": 1.107, "hole_barrier_eV": 1.347, "work_function_of_slab_underside_eV": 3.907, "vacuum_level_change_on_adding_sheet_eV": 0.898, "rigid_work_of_separation_J_per_m2": 2.612, "spacing_between_outer_planes_A": 2.174}, "cells": [{"contact_thickness": "6 planes", "contact_strains": [0.0247, -0.014], "area_A2": 89.87, "weight": 0.5, "values": {"electron_barrier_eV": 1.133, "hole_barrier_eV": 1.321, "work_function_of_slab_underside_eV": 3.879, "vacuum_level_change_on_adding_sheet_eV": 0.968, "rigid_work_of_separation_J_per_m2": 2.638, "spacing_between_outer_planes_A": 2.163}, "largest_force_eV_per_A": 0.036, "structure_from_learned_potential": {"cell_A": [[4.556, 0.0, 0.0], [-2.278, 19.727, 0.0], [0.0, 0.0, 29.409]], "symbols": ["I", "Pb", "I", "I", "Pb", "I", "I", "Pb", "I", "I", "Pb", "I", "I", "Pb", "I", "Mo", "Mo", "Mo", "Mo", "Mo", "Mo", "Mo", "Mo", "Mo", "Mo", "Mo", "Mo", "Mo", "Mo", "Mo", "Mo", "Mo", "Mo", "Mo", "Mo", "Mo", "Mo", "Mo", "Mo", "Mo", "Mo", "Mo", "Mo", "Mo", "Mo", "Mo", "Mo", "Mo", "Mo", "Mo", "Mo", "Mo", "Mo", "Mo", "Mo", "Mo", "Mo", "Mo", "Mo", "Mo", "Mo", "Mo", "Mo", "Mo", "Mo", "Mo", "Mo", "Mo", "Mo"], "positions_A": [[3.758, 1.468, 22.409], [3.471, 4.944, 19.678], [5.83, 5.295, 17.088], [5.8, 5.457, 21.819], [4.965, 7.697, 19.497], [7.744, 8.404, 16.895], [3.212, 9.613, 21.199], [3.253, 12.272, 19.485], [5.598, 11.54, 17.0], [5.588, 13.688, 20.995], [6.741, 17.737, 16.382], [8.14, 14.588, 17.027], [4.221, 18.925, 19.152], [3.824, 21.554, 20.349], [6.492, 21.757, 16.668], [2.239, 2.1, 14.633], [-0.01, 0.186, 14.586], [2.248, 6.602, 14.669], [0.08, 4.28, 14.658], [2.217, 10.933, 14.588], [-0.024, 8.784, 14.552], [2.312, 15.333, 14.653], [-0.017, 13.172, 14.709], [-0.047, 17.581, 14.597], [2.267, 0.009, 13.188], [2.271, 17.534, 13.181], [2.281, 4.38, 13.249], [-0.012, 2.232, 13.107], [2.291, 8.757, 13.165], [0.011, 6.567, 13.247], [2.288, 13.131, 13.245], [0.011, 10.958, 13.187], [0.001, 15.337, 13.233], [0.0, 17.535, 11.525], [2.278, 15.343, 11.525], [2.278, 2.192, 11.525], [2.278, 19.727, 11.525], [2.278, 6.576, 11.525], [0.0, 4.384, 11.525], [2.278, 10.959, 11.525], [0.0, 8.768, 11.525], [0.0, 13.151, 11.525], [0.0, 15.343, 10.036], [2.278, 13.151, 10.036], [0.0, 19.727, 10.036], [2.278, 17.535, 10.036], [2.278, 4.384, 10.036], [0.0, 2.192, 10.036], [2.278, 8.768, 10.036], [0.0, 6.576, 10.036], [0.0, 10.959, 10.036], [0.0, 13.151, 8.343], [2.278, 10.959, 8.343], [0.0, 17.535, 8.343], [2.278, 15.343, 8.343], [2.278, 2.192, 8.343], [0.0, 0.0, 8.343], [2.278, 6.576, 8.343], [0.0, 4.384, 8.343], [0.0, 8.768, 8.343], [0.0, 10.959, 7.0], [2.278, 8.768, 7.0], [0.0, 15.343, 7.0], [2.278, 13.151, 7.0], [0.0, 19.727, 7.0], [2.278, 17.535, 7.0], [2.278, 4.384, 7.0], [0.0, 2.192, 7.0], [0.0, 6.576, 7.0]]}, "structure_after_dft": {"cell_A": [[4.556, 0.0, 0.0], [-2.278, 19.727, 0.0], [0.0, 0.0, 29.409]], "symbols": ["I", "Pb", "I", "I", "Pb", "I", "I", "Pb", "I", "I", "Pb", "I", "I", "Pb", "I", "Mo", "Mo", "Mo", "Mo", "Mo", "Mo", "Mo", "Mo", "Mo", "Mo", "Mo", "Mo", "Mo", "Mo", "Mo", "Mo", "Mo", "Mo", "Mo", "Mo", "Mo", "Mo", "Mo", "Mo", "Mo", "Mo", "Mo", "Mo", "Mo", "Mo", "Mo", "Mo", "Mo", "Mo", "Mo", "Mo", "Mo", "Mo", "Mo", "Mo", "Mo", "Mo", "Mo", "Mo", "Mo", "Mo", "Mo", "Mo", "Mo", "Mo", "Mo", "Mo", "Mo", "Mo"], "positions_A": [[3.52, 2.193, 22.525], [3.128, 5.417, 19.67], [5.541, 5.547, 17.148], [5.512, 6.241, 21.709], [4.523, 8.203, 19.226], [7.208, 8.736, 16.558], [2.761, 10.365, 20.658], [2.918, 13.089, 19.274], [5.24, 11.756, 17.084], [5.254, 14.216, 21.008], [6.818, 18.0, 16.546], [9.036, 15.275, 16.55], [4.428, 19.611, 19.202], [3.654, 22.172, 20.441], [6.725, 21.812, 16.584], [2.257, 2.136, 14.641], [-0.004, 0.175, 14.546], [2.095, 6.6, 14.653], [0.169, 4.335, 14.628], [2.111, 10.892, 14.642], [0.042, 8.751, 14.589], [2.268, 15.373, 14.639], [0.109, 13.147, 14.618], [-0.002, 17.455, 14.642], [2.266, 0.014, 13.19], [2.271, 17.543, 13.225], [2.283, 4.376, 13.214], [0.002, 2.229, 13.126], [2.279, 8.764, 13.156], [-0.002, 6.582, 13.201], [2.275, 13.149, 13.212], [-0.003, 10.935, 13.191], [-0.003, 15.332, 13.177], [0.0, 17.535, 11.555], [2.278, 15.343, 11.555], [2.278, 2.192, 11.555], [2.278, 19.727, 11.555], [2.278, 6.576, 11.555], [0.0, 4.384, 11.555], [2.278, 10.959, 11.555], [0.0, 8.768, 11.555], [0.0, 13.151, 11.555], [0.0, 15.343, 10.068], [2.278, 13.151, 10.068], [0.0, 19.727, 10.068], [2.278, 17.535, 10.068], [2.278, 4.384, 10.068], [0.0, 2.192, 10.068], [2.278, 8.768, 10.068], [0.0, 6.576, 10.068], [0.0, 10.959, 10.068], [0.0, 13.151, 8.41], [2.278, 10.959, 8.41], [0.0, 17.535, 8.41], [2.278, 15.343, 8.41], [2.278, 2.192, 8.41], [0.0, 0.0, 8.41], [2.278, 6.576, 8.41], [0.0, 4.384, 8.41], [0.0, 8.768, 8.41], [0.0, 10.959, 7.056], [2.278, 8.768, 7.056], [0.0, 15.343, 7.056], [2.278, 13.151, 7.056], [0.0, 19.727, 7.056], [2.278, 17.535, 7.056], [2.278, 4.384, 7.056], [0.0, 2.192, 7.056], [0.0, 6.576, 7.056]]}}, {"contact_thickness": "7 planes", "contact_strains": [0.0247, -0.014], "area_A2": 89.87, "weight": 0.5, "values": {"electron_barrier_eV": 1.082, "hole_barrier_eV": 1.372, "work_function_of_slab_underside_eV": 3.935, "vacuum_level_change_on_adding_sheet_eV": 0.829, "rigid_work_of_separation_J_per_m2": 2.587, "spacing_between_outer_planes_A": 2.185}, "largest_force_eV_per_A": 0.029, "structure_from_learned_potential": {"cell_A": [[4.556, 0.0, 0.0], [-2.278, 19.727, 0.0], [0.0, 0.0, 31.044]], "symbols": ["I", "Pb", "I", "I", "Pb", "I", "I", "Pb", "I", "I", "Pb", "I", "I", "Pb", "I", "Mo", "Mo", "Mo", "Mo", "Mo", "Mo", "Mo", "Mo", "Mo", "Mo", "Mo", "Mo", "Mo", "Mo", "Mo", "Mo", "Mo", "Mo", "Mo", "Mo", "Mo", "Mo", "Mo", "Mo", "Mo", "Mo", "Mo", "Mo", "Mo", "Mo", "Mo", "Mo", "Mo", "Mo", "Mo", "Mo", "Mo", "Mo", "Mo", "Mo", "Mo", "Mo", "Mo", "Mo", "Mo", "Mo", "Mo", "Mo", "Mo", "Mo", "Mo", "Mo", "Mo", "Mo", "Mo", "Mo", "Mo", "Mo", "Mo", "Mo", "Mo", "Mo", "Mo"], "positions_A": [[1.403, 12.506, 24.044], [1.212, 15.952, 21.246], [3.563, 16.283, 18.664], [3.54, 16.488, 23.388], [2.725, 18.691, 21.054], [5.47, 19.407, 18.456], [0.976, 20.602, 22.762], [1.06, 23.275, 21.079], [3.371, 22.556, 18.591], [3.392, 24.668, 22.613], [4.446, 28.719, 17.944], [5.907, 25.591, 18.607], [1.802, 30.004, 20.744], [1.453, 32.616, 21.985], [4.21, 32.761, 18.243], [2.229, 2.157, 16.176], [0.0, 0.012, 16.125], [2.321, 6.567, 16.238], [0.01, 4.416, 16.304], [2.26, 11.186, 16.174], [-0.059, 8.817, 16.175], [2.365, 15.239, 16.235], [-0.066, 12.965, 16.242], [-0.024, 17.561, 16.246], [2.298, -0.009, 14.726], [2.293, 17.527, 14.81], [2.289, 4.366, 14.817], [0.014, 2.193, 14.76], [2.267, 8.77, 14.745], [0.0, 6.572, 14.797], [2.258, 13.2, 14.656], [-0.016, 10.96, 14.73], [0.004, 15.344, 14.82], [0.0, 17.535, 13.128], [2.278, 15.343, 13.128], [2.278, 2.192, 13.128], [2.278, 19.727, 13.128], [2.278, 6.576, 13.128], [0.0, 4.384, 13.128], [2.278, 10.959, 13.128], [0.0, 8.768, 13.128], [0.0, 13.151, 13.128], [0.0, 15.343, 11.57], [2.278, 13.151, 11.57], [0.0, 19.727, 11.57], [2.278, 17.535, 11.57], [2.278, 4.384, 11.57], [0.0, 2.192, 11.57], [2.278, 8.768, 11.57], [0.0, 6.576, 11.57], [0.0, 10.959, 11.57], [0.0, 13.151, 10.009], [2.278, 10.959, 10.009], [0.0, 17.535, 10.009], [2.278, 15.343, 10.009], [2.278, 2.192, 10.009], [0.0, 0.0, 10.009], [2.278, 6.576, 10.009], [0.0, 4.384, 10.009], [0.0, 8.768, 10.009], [0.0, 10.959, 8.355], [2.278, 8.768, 8.355], [0.0, 15.343, 8.355], [2.278, 13.151, 8.355], [0.0, 19.727, 8.355], [2.278, 17.535, 8.355], [2.278, 4.384, 8.355], [0.0, 2.192, 8.355], [0.0, 6.576, 8.355], [0.0, 8.768, 7.0], [2.278, 6.576, 7.0], [0.0, 13.151, 7.0], [2.278, 10.959, 7.0], [0.0, 17.535, 7.0], [2.278, 15.343, 7.0], [2.278, 2.192, 7.0], [2.278, 19.727, 7.0], [0.0, 4.384, 7.0]]}, "structure_after_dft": {"cell_A": [[4.556, 0.0, 0.0], [-2.278, 19.727, 0.0], [0.0, 0.0, 31.044]], "symbols": ["I", "Pb", "I", "I", "Pb", "I", "I", "Pb", "I", "I", "Pb", "I", "I", "Pb", "I", "Mo", "Mo", "Mo", "Mo", "Mo", "Mo", "Mo", "Mo", "Mo", "Mo", "Mo", "Mo", "Mo", "Mo", "Mo", "Mo", "Mo", "Mo", "Mo", "Mo", "Mo", "Mo", "Mo", "Mo", "Mo", "Mo", "Mo", "Mo", "Mo", "Mo", "Mo", "Mo", "Mo", "Mo", "Mo", "Mo", "Mo", "Mo", "Mo", "Mo", "Mo", "Mo", "Mo", "Mo", "Mo", "Mo", "Mo", "Mo", "Mo", "Mo", "Mo", "Mo", "Mo", "Mo", "Mo", "Mo", "Mo", "Mo", "Mo", "Mo", "Mo", "Mo", "Mo"], "positions_A": [[1.299, 13.185, 24.105], [0.937, 16.455, 21.31], [3.33, 16.498, 18.788], [3.307, 17.288, 23.347], [2.344, 19.227, 20.849], [5.029, 19.71, 18.129], [0.61, 21.352, 22.332], [0.775, 24.089, 20.958], [3.087, 22.754, 18.762], [3.105, 25.23, 22.686], [4.522, 28.961, 18.152], [6.711, 26.234, 18.127], [2.141, 30.64, 20.776], [1.421, 33.199, 22.028], [4.409, 32.796, 18.151], [2.002, 2.211, 16.242], [0.192, -0.016, 16.17], [2.215, 6.615, 16.206], [0.217, 4.328, 16.23], [2.249, 11.139, 16.111], [-0.022, 8.669, 16.205], [2.539, 15.345, 16.232], [-0.078, 13.084, 16.21], [-0.271, 17.507, 16.248], [2.305, -0.003, 14.679], [2.276, 17.536, 14.728], [2.283, 4.386, 14.739], [-0.003, 2.176, 14.714], [2.259, 8.778, 14.772], [-0.01, 6.565, 14.705], [2.272, 13.195, 14.658], [-0.022, 10.965, 14.728], [0.016, 15.337, 14.742], [0.0, 17.535, 13.143], [2.278, 15.343, 13.143], [2.278, 2.192, 13.143], [2.278, 19.727, 13.143], [2.278, 6.576, 13.143], [0.0, 4.384, 13.143], [2.278, 10.959, 13.143], [0.0, 8.768, 13.143], [0.0, 13.151, 13.143], [0.0, 15.343, 11.586], [2.278, 13.151, 11.586], [0.0, 19.727, 11.586], [2.278, 17.535, 11.586], [2.278, 4.384, 11.586], [0.0, 2.192, 11.586], [2.278, 8.768, 11.586], [0.0, 6.576, 11.586], [0.0, 10.959, 11.586], [0.0, 13.151, 10.024], [2.278, 10.959, 10.024], [0.0, 17.535, 10.024], [2.278, 15.343, 10.024], [2.278, 2.192, 10.024], [0.0, 0.0, 10.024], [2.278, 6.576, 10.024], [0.0, 4.384, 10.024], [0.0, 8.768, 10.024], [0.0, 10.959, 8.417], [2.278, 8.768, 8.417], [0.0, 15.343, 8.417], [2.278, 13.151, 8.417], [0.0, 19.727, 8.417], [2.278, 17.535, 8.417], [2.278, 4.384, 8.417], [0.0, 2.192, 8.417], [0.0, 6.576, 8.417], [0.0, 8.768, 7.047], [2.278, 6.576, 7.047], [0.0, 13.151, 7.047], [2.278, 10.959, 7.047], [0.0, 17.535, 7.047], [2.278, 15.343, 7.047], [2.278, 2.192, 7.047], [2.278, 19.727, 7.047], [0.0, 4.384, 7.047]]}}], "notes_on_the_results": {"notes": ["in the first cell, the atoms of the sheet's lowest plane lie from 1.93 to 2.53 Å over the contact's top plane, and the barriers are means over places that differ by up to 2.07 eV", "in the second cell, the atoms of the sheet's lowest plane lie from 1.92 to 2.58 Å over the contact's top plane, and the barriers are means over places that differ by up to 2.23 eV", "a bond in the sheet has changed by over 10%, so the barriers only say where the free sheet's edges would lie"]}, "run_times": ["starting structure from the learned potential PET-MAD, 2 runs (69 to 78 atoms): 75 to 108 s each on 16 vCPUs (AMD EPYC, Intel Xeon).", "r²SCAN+rVV10 relaxation in our DFT code, 2 runs (69 to 78 atoms): 3,752 to 3,888 s each on 16 vCPUs (AMD EPYC).", "r²SCAN+rVV10 single point in our DFT code, 2 runs (69 to 78 atoms): 104 to 122 s each on 60 vCPUs (AMD EPYC, Intel Xeon).", "r²SCAN+rVV10 single points on the whole and its two parts in our DFT code, 2 runs (69 to 78 atoms): 445 to 527 s each on 16 vCPUs (AMD EPYC).", "HSE06 run on the free sheet of PbI₂ for its spin–orbit shifts, without the coupling, started from r²SCAN, in our DFT code (3 atoms): 760 s on 16 vCPUs (Intel Xeon).", "HSE06 run on the free sheet of PbI₂ for its spin–orbit shifts, with the coupling, started from r²SCAN, in our DFT code (3 atoms): 3,174 s on 16 vCPUs (Intel Xeon)."]}